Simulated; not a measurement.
{"material": "amorphous As₅₀Sb₁₇Te₃₃", "nominal_atomic_percent": {"As": 50.0, "Sb": 17.0, "Te": 33.0}, "how_its_cells_were_made": "A learned potential (a NEP) cooled 6 melts of about 100 atoms (starting temperature 1200 K) at 0.7 K/ps, under 0.3 GPa, and another, PET-MAD, annealed them. VASP, in r²SCAN+rVV10 without spin, then relaxed each glass's atoms and volume at 0 K. The melts were cooled under a load, which was chosen to bring six trial glasses near their measured densities. So fast a quench leaves more disorder than a real glass has, and the composition may really crystallise or unmix.", "cell": "Number 1 of 6. One cell's values scatter about the glass's.", "atoms_in_the_cell": {"As": 49, "Sb": 17, "Te": 32}, "structure": {"method": "A learned potential's quench, last relaxed in r²SCAN+rVV10 by our DFT code.", "cubic_cell_side_angstrom": 14.357, "positions_angstrom": {"As": [[11.74, 2.84, 9.88], [0.97, 7.71, 9.49], [3.59, 13.24, 10.25], [1.99, 9.91, 8.9], [9.86, 4.5, 9.59], [8.39, 9.65, 13.64], [6.86, 3.3, 11.48], [13.53, 6.32, 2.28], [12.43, 10.52, 4.33], [0.41, 0.73, 1.28], [6.4, 14.04, 7.91], [10.76, 10.59, 13.83], [10.92, 12.15, 5.47], [12.08, 7.27, 9.7], [6.96, 13.9, 11.39], [5.27, 2.88, 13.32], [9.19, 7.62, 0.49], [1.34, 8.33, 5.87], [3.51, 5.06, 11.1], [11.67, 2.52, 3.52], [11.45, 11.71, 7.86], [0.59, 4.43, 3.2], [8.83, 14.33, 8.26], [0.71, 6.47, 7.35], [11.36, 8.76, 1.11], [10.81, 5.98, 11.44], [13.26, 4.35, 8.65], [14.09, 3.21, 1.18], [12.18, 3.98, 12.07], [3.27, 7.34, 10.24], [5.82, 7.18, 5.11], [3.43, 8.98, 7.06], [6.39, 6.54, 2.79], [8.94, 0.8, 10.6], [12.36, 4.97, 0.57], [0.01, 5.09, 11.75], [5.31, 0.65, 9.9], [9.24, 11.97, 8.96], [6.33, 4.77, 0.19], [12.14, 14.07, 8.23], [8.37, 7.96, 2.78], [10.03, 12.02, 1.4], [11.28, 5.74, 7.91], [10.52, 4.1, 1.97], [5.9, 5.39, 10.52], [4.37, 6.93, 8.06], [12.99, 4.24, 4.71], [10.39, 10.13, 2.97], [2.85, 5.28, 7.05]], "Sb": [[13.51, 11.49, 0.87], [4.43, 9.23, 4.08], [5.94, 1.45, 5.87], [0.48, 12.75, 12.94], [3.23, 12.57, 5.68], [0.27, 13.39, 9.05], [3.84, 1.11, 2.24], [0.29, 1.57, 10.83], [10.55, 6.57, 3.74], [4.85, 11.57, 12.04], [8.61, 4.43, 13.22], [3.46, 11.44, 0.88], [5.29, 11.58, 7.63], [0.83, 7.86, 0.83], [8.15, 8.42, 5.84], [7.16, 3.98, 2.66], [10.1, 2.37, 5.77]], "Te": [[7.29, 3.13, 7.66], [7.33, 11.13, 5.75], [5.19, 13.36, 3.57], [11.86, 8.34, 5.7], [2.77, 0.75, 12.0], [8.1, 7.49, 8.58], [2.41, 10.22, 12.86], [8.82, 4.98, 5.51], [4.5, 3.52, 3.55], [2.99, 3.57, 9.01], [6.54, 7.43, 12.13], [12.96, 0.65, 12.9], [3.16, 6.4, 0.28], [6.04, 9.68, 10.27], [10.55, 13.08, 11.04], [1.51, 3.95, 13.68], [4.83, 8.9, 1.22], [2.49, 7.14, 3.79], [8.33, 0.72, 4.39], [9.52, 2.18, 0.34], [1.31, 11.24, 2.71], [13.68, 11.3, 10.81], [12.48, 13.92, 1.93], [12.58, 14.21, 5.6], [2.88, 0.58, 7.04], [10.09, 8.97, 9.77], [13.78, 7.52, 12.76], [14.06, 2.82, 6.64], [6.48, 0.53, 13.78], [0.5, 11.08, 7.09], [1.42, 1.06, 3.69], [7.48, 11.37, 1.08]]}}, "density": {"method": "The volume that VASP's r²SCAN+rVV10 gave after the learned potential's quench.", "known_error": "It was about 4% under the measured density in 32 chalcogenide glasses and films.", "g_per_cm3": 5.51}, "thermal_conductivity": {"method": "Calculated by the harmonic theory of Allen and Feldman, in r²SCAN+rVV10 without spin, by our plane-wave PAW DFT code. That relaxed the cell's atoms again at its volume, to 0.003 eV/Å, and found its force constants by perturbation theory, at 300 eV and Γ. They were interpolated to 4×4×4 wavevectors, with the long-ranged forces of the Born charges. A mode's diffusivity sums its couplings to the others by the heat flux, and we gave that sum's delta function a Gaussian's standard deviation of 0.36 meV, which is four spacings of the lower half of the modes. The modes have Bose–Einstein statistics, and the structure is frozen at every temperature. Anharmonicity, the long free paths of sound waves, any electrons' heat and a film's interfaces are left out.", "known_error": "It usually reads low, and it failed its check on changes. For about 35 chalcogenide glasses and films at room temperature, it gave a median of about 0.75 of the measured value, and 0.6 to 1.15 for eight in ten. Most bulk selenides read about 0.7, as did Ge₂Sb₂Te₅, the best-measured film, while one laboratory's films and two Te-rich glasses mostly read high. It followed the changes among bulk Ge–Ga–Se glasses, but among like tellurides it did worse than assuming none. Other temperatures are unchecked, and many such glasses soften or crystallise below 600 K.", "at_300_k_w_per_m_k": 0.136, "along_x_y_and_z_at_300_k_w_per_m_k": [0.134, 0.136, 0.139], "by_temperature_w_per_m_k": {"100 K": 0.127, "150 K": 0.133, "200 K": 0.135, "250 K": 0.136, "300 K": 0.136, "400 K": 0.137, "500 K": 0.137, "600 K": 0.137}}, "dielectric_response": {"method": "Perturbation theory in r²SCAN+rVV10 by our DFT code, on one shifted k-point, with the ions' part from the harmonic modes at Γ. One soft mode can dominate that part in a cell.", "known_error": "These weren't checked against measurements, and defect levels in a quenched cell's gap can inflate them. In 99 chalcogenide cells the electronic constant was a median 6% above that of a method in VASP, and the static one 9%. In this cell, the program warned that the k-points may be too few for this response.", "electronic_dielectric_constant": 19.6, "static_dielectric_constant": 30.5, "mean_born_charges_e": {"As": 0.16, "Sb": 2.01, "Te": -1.32}}, "run_times": ["r²SCAN+rVV10 relaxation, perturbation theory with a field and Allen–Feldman sums in our DFT code (98 atoms): 1,039 s on 16 vCPUs (AMD EPYC)."]}